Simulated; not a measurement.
{"formula": "Mn4Si7", "space_group": "P-4c2", "property": "phonon spectrum", "method": {"name": "harmonic phonons by finite displacements in r²SCAN", "program": "The DFT code for the forces and phonopy 4.13 for the interpolation, with our own scripts for the force constants and sums", "known_error": "In our tests of r²SCAN on magnetic insulators, mostly with a U, the highest optical frequency at Γ, without any longitudinal shift, was typically 1% from the measured one and at worst 35% (17 crystals), and the entropy, which lacks the spins' part, up to 22% too low (4)."}, "notes": ["The force constants are from frozen waves at 6 distinct wavevectors, on a superlattice that is at least 10 Å across.", "The sums over the modes are given whether or not the crystal survives to each temperature, and leave out anharmonicity, thermal expansion and the spins' part.", "The forces are those of its calculated ferrimagnetic order at 0 K.", "An instability between the calculated wavevectors could be missed, as could a weak one to a uniform strain.", "The Debye temperature is that of a Debye spectrum with the same mean frequency, and can lie far from the usual one, which rests on the sound waves.", "The dispersion's lines are in the reciprocal axes of the conventional cell, and run from Γ up to the wave that doubles the primitive cell. A point with * is interpolated, which is least sure for the lowest branches, and can make a real mode imaginary. Without the LO–TO splitting, its longitudinal modes may be too low at ζ = 0, and any interpolated point is less sure. Only the lowest and the highest modes are listed, and … stands for the rest.", "The remaining notes are on the crystal's structure and ground state.", "A real form can lie above another if it is made at high pressure or temperature. DFT can also misrank two forms, as r²SCAN puts rutile above anatase, and hcp Co above bcc.", "In an intermetallic compound, boride, carbide or silicide of a transition metal, the gap in r²SCAN can be too wide as well as too narrow.", "r²SCAN can choose the wrong magnetic order, or give one to a crystal that really has none."], "caution": "Some of these results are doubtful; see the notes after them.", "structure": {"cell": {"a": 5.463, "c": 17.193}, "sites": [["Mn", "2a", 0, 0, 0.25], ["Mn", "2c", 0, 0, 0], ["Mn", "4h", 0.5, 0.5, 0.1303], ["Mn", "4i", 0, 0.5, 0.0651], ["Mn", "4i", 0, 0.5, 0.3086], ["Si", "4e", 0.3339, 0.3339, 0.25], ["Si", "8j", 0.1593, 0.3219, 0.6827], ["Si", "8j", 0.1561, 0.1977, 0.3868], ["Si", "8j", 0.2282, 0.3462, 0.9604]], "relaxed_in": "r²SCAN", "starting_structure": "a measured one from the Crystallography Open Database"}, "values": {"has_imaginary_modes": null, "highest_frequency_cm-1": 545, "optical_frequencies_at_gamma_cm-1": [7, 75, 75, 84, 84, 97, 97, 117, 117, 117, 147, 150, 150, 152, 158, 180, 181, 181, 184, 184, 187, 192, 208, 208, 217, 217, 233, 233, 234, 234, 238, 238, 240, 248, 249, 252, 256, 256, 260, 260, 261, 264, 267, 282, 285, 285, 295, 296, 300, 300, 300, 302, 302, 304, 306, 306, 308, 308, 312, 312, 312, 314, 320, 320, 321, 322, 322, 324, 327, 330, 330, 330, 336, 341, 341, 342, 350, 350, 350, 350, 352, 352, 353, 358, 358, 365, 372, 372, 377, 380, 380, 392, 392, 394, 394, 407, 409, 415, 416, 419, 419, 432, 432, 439, 443, 445, 446, 446, 453, 453, 465, 465, 468, 472, 478, 482, 492, 492, 495, 495, 498, 499, 504, 515, 516, 518, 524, 543, 543], "frequencies_at_zone_boundary_cm-1": {"Z": [46, 46, 55, 55, 74, 74, 84, 84, 88, 88, 136, 136, 138, 138, 140, 140, 155, 155, 182, 182, 184, 184, 189, 189, 206, 206, 214, 214, 218, 218, 232, 232, 241, 241, 242, 242, 244, 244, 256, 256, 258, 258, 260, 260, 264, 264, 285, 285, 291, 291, 299, 299, 299, 299, 303, 303, 304, 304, 308, 308, 308, 308, 316, 316, 319, 319, 319, 319, 325, 325, 327, 327, 329, 329, 329, 329, 338, 338, 344, 344, 346, 346, 352, 352, 353, 353, 365, 365, 371, 371, 376, 376, 379, 379, 384, 384, 394, 394, 411, 411, 414, 414, 424, 424, 427, 427, 441, 441, 446, 446, 457, 457, 463, 463, 470, 470, 480, 480, 492, 492, 495, 495, 498, 498, 510, 510, 515, 515, 530, 530, 543, 543], "X": [51, 51, 94, 94, 112, 114, 132, 133, 135, 144, 147, 150, 158, 159, 160, 160, 174, 175, 175, 176, 184, 193, 196, 199, 201, 208, 210, 215, 224, 224, 232, 236, 243, 246, 246, 248, 252, 252, 253, 257, 258, 262, 265, 267, 270, 274, 277, 278, 281, 285, 285, 285, 289, 293, 295, 298, 298, 301, 304, 305, 305, 310, 314, 315, 316, 321, 327, 327, 328, 328, 330, 332, 332, 333, 336, 339, 339, 340, 343, 346, 347, 351, 351, 354, 359, 366, 368, 368, 371, 371, 377, 382, 389, 392, 394, 395, 397, 398, 402, 406, 416, 421, 422, 428, 429, 434, 437, 437, 441, 446, 446, 450, 450, 460, 462, 464, 465, 469, 479, 484, 484, 488, 488, 492, 509, 512, 516, 522, 527, 531, 537, 538], "R": [51, 51, 94, 94, 113, 113, 134, 134, 140, 140, 146, 146, 158, 158, 159, 159, 175, 175, 177, 177, 190, 190, 197, 197, 204, 204, 212, 212, 225, 225, 234, 234, 246, 246, 248, 248, 254, 254, 257, 257, 258, 258, 263, 263, 274, 274, 275, 275, 281, 281, 285, 285, 289, 289, 293, 293, 301, 301, 304, 304, 310, 310, 315, 315, 320, 320, 329, 329, 330, 330, 332, 332, 333, 333, 338, 338, 343, 343, 343, 343, 347, 347, 350, 350, 365, 365, 368, 368, 369, 369, 379, 379, 391, 391, 394, 394, 400, 400, 400, 400, 419, 419, 423, 423, 434, 434, 435, 435, 446, 446, 446, 446, 454, 454, 464, 464, 474, 474, 476, 476, 485, 485, 489, 489, 515, 515, 516, 516, 529, 529, 537, 537], "M": [76, 77, 91, 91, 97, 97, 123, 145, 148, 167, 176, 176, 184, 184, 184, 192, 192, 193, 204, 205, 208, 208, 208, 208, 210, 224, 224, 224, 232, 236, 236, 238, 240, 242, 242, 244, 246, 246, 246, 249, 251, 252, 253, 253, 256, 257, 257, 257, 259, 263, 268, 268, 276, 277, 277, 278, 285, 285, 285, 293, 304, 307, 307, 315, 315, 315, 319, 320, 322, 338, 338, 338, 340, 342, 342, 344, 344, 348, 360, 360, 364, 364, 365, 368, 375, 375, 377, 377, 377, 379, 382, 391, 398, 400, 402, 402, 415, 416, 416, 416, 422, 425, 425, 426, 429, 429, 431, 441, 441, 441, 446, 447, 448, 451, 462, 463, 463, 466, 477, 477, 486, 486, 491, 492, 493, 493, 505, 506, 529, 529, 533, 533], "A": [76, 76, 92, 92, 96, 96, 130, 130, 161, 161, 175, 175, 185, 185, 189, 189, 194, 194, 202, 202, 205, 205, 208, 208, 216, 216, 225, 225, 236, 236, 238, 238, 240, 240, 244, 244, 245, 245, 248, 248, 251, 251, 251, 251, 257, 257, 259, 259, 260, 260, 268, 268, 276, 276, 277, 277, 284, 284, 288, 288, 308, 308, 310, 310, 313, 313, 320, 320, 334, 334, 339, 339, 340, 340, 340, 340, 346, 346, 359, 359, 365, 365, 370, 370, 375, 375, 376, 376, 377, 377, 387, 387, 399, 399, 402, 402, 416, 416, 416, 416, 421, 421, 422, 422, 434, 434, 437, 437, 440, 440, 446, 446, 450, 450, 463, 463, 464, 464, 477, 477, 487, 487, 491, 491, 493, 493, 506, 506, 529, 529, 533, 533]}, "dispersion_cm-1": {"(ζ, 0, 0)": {"ζ = 0": [0, 0, 0, 7, 75, 75, 84, 84, 97, 97, 117, 117, 117, 147, 150, 150, 152, 158, 180, 181, 181, 184, 184, 187, "…", 515, 516, 518, 524, 543, 543], "ζ = 1/4*": [33, 62, 76, 78, 93, 93, 101, 105, 114, 127, 131, 135, 149, 150, 155, 158, "…", 514, 522, 525, 540, 541], "ζ = 1/2": [51, 51, 94, 94, 112, 114, 132, 133, 135, 144, 147, 150, 158, 159, 160, "…", 522, 527, 531, 537, 538]}, "(ζ, ζ, 0)": {"ζ = 0": [0, 0, 0, 7, 75, 75, 84, 84, 97, 97, 117, 117, 117, 147, 150, 150, 152, 158, 180, 181, 181, 184, 184, 187, "…", 515, 516, 518, 524, 543, 543], "ζ = 1/4*": [43, 73, 87, 98, 100, 106, 115, 118, 138, 140, 146, 147, 151, 152, 170, "…", 513, 521, 529, 537, 540], "ζ = 1/2": [76, 77, 91, 91, 97, 97, 123, 145, 148, 167, 176, 176, 184, 184, 184, 192, 192, 193, 204, 205, "…", 505, 506, 529, 529, 533, 533]}, "(0, 0, ζ)": {"ζ = 0": [0, 0, 0, 7, 75, 75, 84, 84, 97, 97, 117, 117, 117, 147, 150, 150, 152, 158, 180, 181, 181, 184, 184, 187, "…", 515, 516, 518, 524, 543, 543], "ζ = 1/4*": [25, 25, 39, 70, 70, 84, 84, 91, 91, 95, 104, 127, 127, 143, 147, 147, 153, 157, 182, 182, 184, 184, 186, "…", 510, 515, 516, 543, 543, 544], "ζ = 1/2": [46, 46, 55, 55, 74, 74, 84, 84, 88, 88, 136, 136, 138, 138, 140, 140, 155, 155, 182, 182, 184, 184, 189, 189, 206, 206, 214, 214, 218, 218, "…", 498, 498, 510, 510, 515, 515, 530, 530, 543, 543]}}, "density_of_states": {"bin_width_cm-1": 40, "percent_of_modes": [0, 2, 4, 5, 7, 9, 11, 13, 13, 10, 8, 9, 7, 3]}, "mean_frequency_cm-1": 318, "mean_frequency_by_element_cm-1": {"Mn": 301, "Si": 328}, "debye_temperature_of_the_mean_frequency_K": 610, "widest_gap_cm-1": 0, "zero_point_energy_meV_per_atom": 59.2, "vibrational_free_energy_meV_per_atom": {"50 K": 59, "100 K": 58, "200 K": 50, "298 K": 35, "600 K": -51, "1000 K": -222}, "vibrational_entropy_J_per_K_mol_atoms": {"50 K": 0.7, "100 K": 3.5, "200 K": 11.6, "298 K": 19.0, "600 K": 34.6, "1000 K": 46.9}, "isochoric_heat_capacity_J_per_K_mol_atoms": {"50 K": 1.8, "100 K": 7.2, "200 K": 16.3, "298 K": 20.3, "600 K": 23.6, "1000 K": 24.5}, "isochoric_specific_heat_at_298_K_J_per_g_K": 0.536, "mean_on_site_force_constant_N_per_m": {"Mn": 322, "Si": 205}, "rms_displacement_along_one_axis_at_298_K_Å": null, "rms_displacement_along_one_axis_at_0_K_Å": null, "rms_displacement_by_axis_at_298_K_Å": null}, "measured": ["Measured: standard entropy 228.1 J/(mol K), or 20.74 J/(K·mol of atoms) (298 K).", "Measured: standard entropy 228.1 J/(mol K) (298 K)."], "ground_state": {"method": "r²SCAN", "program": "dft", "energy_above_hull_meV_per_atom": 18, "magnetic_order": "ferrimagnetic"}, "notes_on_the_results": {"notes": ["No Born charges could be had, so the LO–TO splitting is left out near Γ, and the top of each band of modes may be too low. So may the highest frequency, and any gap between the bands may be too wide or not be real.", "The mode of 7 cm⁻¹ at Γ is within the calculation's noise of zero, and so might be imaginary.", "The zone's boundary is listed only where a wave doubles the cell. The softest mode there has 54% of its kinetic energy on Si and 46% on Mn, and moves the atoms mostly perpendicular to c. Si moves furthest.", "The spectrum has no gap wider than 6 cm⁻¹.", "A mode at Γ or on the zone's boundary is too soft, beside the calculation's noise, to be sure of its frequency or that it's real, so the displacements are unsettled and may be far off, and the sums at 50 to 200 K are less sure than the rest.", "The remaining notes are on the crystal's structure and ground state.", "The crystal lies 18 meV per atom above another structure of this formula, one from our own calculations in space group C2/m."]}, "run_times": {"this_property": ["r²SCAN single point, 159 runs (spin-polarised): from 96 s (44 atoms, 64 k-points) to 8.0 min (88 atoms, 32 k-points) on 16 vCPUs (AMD EPYC), summing to 14 h.", "PBEsol+U single point, 2 runs (44 atoms, 18 k-points, spin-polarised): 65 to 76 s each on 4 vCPUs (AMD EPYC).", "PBEsol+U single point, 2 runs (44 atoms, spin-polarised): 68 s (128 k-points) and 70 s (64 k-points) on 16 vCPUs.", "PBEsol+U search for the lowest filling of the orbitals (44 atoms, 9 k-points, spin-polarised, light settings): 52 s on 4 vCPUs (AMD EPYC).", "PBEsol+U relaxation (44 atoms, 36 k-points, spin-polarised, 6 steps): 59 s on 16 vCPUs (AMD EPYC).", "PBEsol+U single point with band energies, 3 runs (44 atoms, 64 k-points, spin-polarised): from 47 s (bands at 11 k-points) to 95 s (bands at 31 k-points) on 16 vCPUs (AMD EPYC), summing to 3.4 min.", "phonopy, phonon spectrum and thermal properties from given force constants (44 atoms): 4 s on 4 vCPUs (Intel Xeon).", "phonopy, phonon density of states from given force constants (44 atoms): 2 s on 4 vCPUs (Intel Xeon).", "phonopy, phonon dispersion from given force constants (44 atoms): 2 s on 4 vCPUs (Intel Xeon).", "Together these used 226 vCPU-hours."]}}